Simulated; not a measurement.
{"formula": "Na2SeS", "space_group": "P-6m2", "property": "spin–orbit splittings at the band edges", "method": {"name": "r²SCAN with spin–orbit coupling", "program": "dft", "known_error": "In our tests on 11 semiconductors with no atom heavier than tellurium, r²SCAN's split-off energies were typically 5% under the measured ones (in Carrier and Wei, arXiv:cond-mat/0403409), while its gaps are usually too narrow, and its spin splittings have had only one test against measurement (Sakano et al., arXiv:1205.3005)."}, "notes": ["The bands, and so the gap, were made self-consistent with spin–orbit coupling, with no atom moved.", "The remaining notes are on the crystal's structure and ground state.", "The gap in r²SCAN is typically 20 to 30% too narrow, by our tests."], "structure": {"cell": {"a": 4.559, "c": 10.501}, "sites": [["Na", "1a", 0, 0, 0], ["Na", "1d", "1/3", "2/3", 0.5], ["Na", "2i", "2/3", "1/3", 0.2418], ["Se", "2g", 0, 0, 0.3837], ["S", "2h", "1/3", "2/3", 0.1028]], "relaxed_in": "r²SCAN", "starting_structure": "a calculated one from the Open Quantum Materials Database"}, "values": {"r²SCAN_gap_without_the_coupling_eV": 1.13, "r²SCAN_gap_with_the_coupling_eV": 1.02, "valence_top_at": "Γ", "conduction_bottom_at": "Γ", "valence_spin_splitting_meV": 0, "valence_spin_splitting_coefficient_α_eV_Å": "under 0.05", "conduction_spin_splitting_meV": 0, "conduction_spin_splitting_coefficient_α_eV_Å": "under 0.05"}, "ground_state": {"method": "r²SCAN", "program": "dft", "energy_above_hull_meV_per_atom": 6, "magnetic_order": "none"}, "notes_on_the_results": {"notes": ["Without the coupling, neither edge is a threefold level that lies clear of the other bands, so no split-off energy is given.", "Spins at the valence edge: the band's two branches lie within 1 meV of each other. Near Γ they have no splitting that is linear in k, or one with a coefficient under 0.05 eV Å.", "Spins at the conduction edge: the band's two branches lie within 1 meV of each other. Near Γ they have no splitting that is linear in k, or one with a coefficient under 0.05 eV Å."]}, "run_times": {"this_property": ["r²SCAN+SOC single point with band energies (8 atoms, 75 k-points, with a search for the band edges over many further k-points): 9 s on 16 vCPUs (AMD EPYC)."]}}